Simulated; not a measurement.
{"formula": "Na2PbPuF8", "space_group": "Pmmm", "property": "refractive index and optical absorption", "method": {"name": "r²SCAN by independent particles, moved to HSE06's gap, without excitons, local fields, phonons or spin–orbit coupling", "program": "dft", "known_error": "We have no test on magnets, and in our tests on 54 other crystals with direct gaps over 1.2 eV, it missed the refractive index measured below the gap by 3% on average."}, "notes": ["Spin–orbit coupling, which is left out, splits a partly filled f shell, and may change the gap and this spectrum markedly.", "The onsets share the error of HSE06's gap. We have no test on such magnets, and in our tests on four magnetic dioxides of actinides HSE06 missed the measured gap by 0.3 eV on average.", "Coordinates of k are in the reciprocal axes of the conventional cell.", "The remaining notes are on the crystal's structure and ground state.", "A partly filled 5f shell has several states in r²SCAN, and a calculation can end in one that is up to 0.1 eV per atom above the lowest, with another gap and another ranking of the magnetic orders.", "r²SCAN puts the filled 5f levels of plutonium too high and the empty ones too low, so the real gap may be much wider than r²SCAN's, as it was by 1.5 to 2 eV in our tests of three dioxides.", "r²SCAN can choose the wrong magnetic order, or give one to a crystal that really has none."], "caution": "Some of these results are doubtful; see the notes after them.", "structure": {"cell": {"a": 3.944, "b": 5.637, "c": 7.957}, "sites": [["Na", "2q", 0, 0, 0.2336], ["Pb", "1f", 0.5, 0.5, 0], ["Pu", "1h", 0.5, 0.5, 0.5], ["F", "2m", 0, 0.2424, 0], ["F", "2n", 0, 0.2803, 0.5], ["F", "4v", 0.5, 0.2555, 0.283]], "relaxed_in": "r²SCAN", "starting_structure": "a calculated one from the Alexandria database"}, "values": {"refractive_index_at_long_wavelengths": 1.62, "electronic_permittivity": 2.64, "refractive_index_at_589_nm": 1.67, "refractive_index_at_589_nm_by_polarisation": {"along a": 1.66, "along b": 1.62, "along c": 1.72}, "birefringence_at_long_wavelengths": 0.047, "birefringence_at_589_nm": 0.091, "abbe_number": null, "onset_of_direct_absorption_at_1_per_μm_eV": 2.52, "onset_above_band_gap_eV": 0.41, "onset_of_direct_absorption_at_10_per_μm_eV": 6.67, "direct_absorption_at_589_nm_per_μm": 0, "efficiency_of_an_ideal_solar_cell_0.5_μm_thick_by_direct_absorption_percent": 9.4}, "ground_state": {"method": "r²SCAN", "program": "dft", "energy_above_hull_meV_per_atom": 30, "magnetic_order": "ferromagnetic", "kind_of_order_is_decided_in_this_method": false}, "notes_on_the_results": {"notes": ["Every transition is moved up by 1.17 eV, which makes the least direct gap 2.13 eV, as in HSE06. That is also its band gap, to within 0.02 eV.", "The transition across r²SCAN's least direct gap, at the zone-boundary point k = (0.5, 0.5, 0.5), is forbidden or nearly so: its Kane energy 2|p|²/m is under 0.01 eV. No transition at that point up to 3.0 eV higher has a mean Kane energy of 1 eV.", "Direct absorption that is under 1 per μm, but can still matter in a thick piece, begins at the least direct gap of 2.13 eV.", "Some polarisation reaches 1 per μm at 2.49 eV, and each has done so by 4.63 eV. But they don't all reach it at once until 5.18 eV. By axis, it is first reached at 3.05 eV along a, 4.62 eV along b and 2.49 eV along c.", "Up to 9 eV, the mean ε₂, smoothed by 0.1 eV, has peaks of 0.26 at 3.2 eV and 3.1 at 7.4 eV.", "The mean index rises by 0.0550 from 656 to 486 nm, for an Abbe number of 12.1, which doesn't count, since the crystal absorbs at or near those wavelengths.", "Sunlight (AM1.5G) offers 12.2 mA/cm² above the band gap of 2.11 eV, of which a film 500 nm thick on a mirror, with no reflection at its front, absorbs 5.7. With only the radiative loss of a perfect absorber with that gap, a film's efficiency would be 9.4%. That is as uncertain as the absorption near the edge.", "The shift exceeds the gap that it corrects, so the strength of the absorption near the edge is uncertain. Where that absorption is strong, the index is uncertain too, even at long wavelengths. In a magnet one shift for all transitions is crude, and those within an ion's own shell, which colour many such crystals, are missing. With Pb and Pu, spin–orbit coupling could lower the edge by anything from almost nothing to about 1.2 eV, and no value from this spectrum is corrected for that. If p, d or f levels of Pb and Pu form a band edge, spin–orbit coupling mixes them, which can brighten a weak or forbidden transition, though not one that parity forbids, and can shrink the spread between polarisations. r²SCAN misplaces the f levels of Pu, so the transitions from or to them are unreliable.", "The remaining notes are on the crystal's structure and ground state.", "The ground state's moments on plutonium are the spins alone, without the orbital moments that spin–orbit coupling brings. The real moments on plutonium, and their order, may be quite different, or they may vanish.", "The magnetic order is undecided, since the lowest states are too close to rank with confidence."]}, "run_times": {"this_property": ["HSE06 single point with band energies, 2 runs (12 atoms, 54 k-points, bands at 6 k-points, spin-polarised): 3.3 to 4.5 min each on 16 vCPUs (Intel Xeon).", "PBEsol+U single point, 2 runs (12 atoms, 18 k-points, spin-polarised): 26 to 32 s each on 4 vCPUs (Intel Xeon).", "PBEsol+U search for the lowest filling of the orbitals (12 atoms, 18 k-points, spin-polarised, light settings): 3.1 min on 4 vCPUs (Intel Xeon).", "r²SCAN single point with independent-particle optics, 2 runs (12 atoms, 240 k-points, spin-polarised): 28 s (1 k-point for the optics, 29 empty bands) and 2.8 min (50 empty bands, k·p interpolation between the k-points) on 16 vCPUs (Intel Xeon).", "Together these used 3.2 vCPU-hours."]}}